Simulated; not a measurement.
{"formula": "C5H6N2O2", "space_group": "Ibam", "property": "orbital make-up of the electronic states", "method": {"name": "r²SCAN+rVV10, with Löwdin's projections of the states", "program": "our DFT code", "known_error": "In our tests on 61 crystals, our DFT code and VASP agreed within 0.05 eV on a centre and 1 point on a share nine times in ten, but another choice of orbitals often changes a share by 10 to 60% of itself, and typically moves a centre by 0.1 eV, or by 0.3 for an early metal's d and 0.7 for a metal's p."}, "notes": ["Our DFT code projects the states on free atoms' orbitals, made orthogonal by Löwdin's method, and our own script averages over energy, so counts and shares are approximate.", "A shell's centre is the mean energy of the middle 80% of its filled states, over all its element's atoms, and its marks are the means around their 10% and 90% points. Its count includes its share of the bonds, so a formally empty shell has one too.", "Energies are from the valence-band top, and states are counted down to −12 eV. A shell may have gaps between its marks, so its centre is a mean and needn't be a level. Weight in a distant band can pull a mark far out, and the centre too.", "The shares of the highest filled and the lowest empty state are means over any states that are degenerate with them. Those within 0.3 eV can differ, since a flatter band nearby can outweigh that state.", "The rest of the states lies in shells that aren't named, such as most elements' outer s, or in no orbital, as between the atoms.", "The remaining notes are on the crystal's structure and ground state.", "In a crystal of molecules, the gap in r²SCAN+rVV10 was typically 35 to 45% narrower than by G₀W₀ in our tests."], "caution": "Some of these results are doubtful; see the notes after them.", "structure": {"cell": {"a": 13.096, "b": 13.076, "c": 6}, "sites": [["C", "8j", 0.0378, 0.2319, 0], ["C", "8j", 0.1212, 0.397, 0], ["C", "8j", 0.1384, 0.0729, 0], ["C", "8j", 0.2201, 0.2378, 0], ["C", "8j", 0.2286, 0.1345, 0], ["H", "8j", 0.0202, 0.9129, 0], ["H", "8j", 0.1985, 0.4276, 0], ["H", "8j", 0.1967, 0.5998, 0], ["H", "8j", 0.2133, 0.7869, 0], ["H", "16k", 0.0798, 0.4219, 0.1481], ["O", "8j", 0.0455, 0.7253, 0], ["O", "8j", 0.1359, 0.978, 0], ["N", "8j", 0.048, 0.1277, 0], ["N", "8j", 0.1283, 0.2861, 0]], "relaxed_in": "r²SCAN+rVV10", "starting_structure": "a measured one from the Crystallography Open Database"}, "values": {"filled_shells": {"C 2p": {"electrons_per_atom": 2.5, "centre_eV": -5.45, "lower_mark_eV": -9.2, "upper_mark_eV": -1.8}, "H 1s": {"electrons_per_atom": 0.6, "centre_eV": -5.72, "lower_mark_eV": -9.2, "upper_mark_eV": -3.5}, "O 2p": {"electrons_per_atom": 4.7, "centre_eV": -2.94, "lower_mark_eV": -6.4, "upper_mark_eV": -0.7}, "N 2p": {"electrons_per_atom": 3.4, "centre_eV": -5.55, "lower_mark_eV": -10.5, "upper_mark_eV": -0.8}}, "shares_within_0.3_eV_of_the_valence_band_top_percent": {"C 2p": 46, "O 2p": 25, "N 2p": 24, "H 1s": 3, "the rest": 1}, "shares_within_0.3_eV_of_the_conduction_band_bottom_percent": {"C 2p": 65, "N 2p": 17, "O 2p": 11, "H 1s": 1, "the rest": 5}, "shares_of_the_highest_filled_state_percent": {"C 2p": 50, "N 2p": 24, "O 2p": 21, "H 1s": 4, "the rest": 1}, "shares_of_the_lowest_empty_state_percent": {"C 2p": 64, "N 2p": 22, "O 2p": 10, "H 1s": 1, "the rest": 3}}, "ground_state": {"method": "r²SCAN+rVV10", "program": "our DFT code", "energy_above_hull_meV_per_atom": 155, "magnetic_order": "none"}, "notes_on_the_results": {"notes": ["What a shell has below the lowest energy that is counted, as in the 2s bands of N, O and F, is left out, so its count can be short. That limit may run through a band here, so the marks and centres of N 2p may depend on it.", "The remaining notes are on the crystal's structure and ground state.", "Its volume ends 5% smaller than in the measured structure from which it began. The calculation leaves out thermal and zero-point expansion."]}, "run_times": {"this_property": ["Our DFT code, r²SCAN+rVV10 single point with density of states (60 atoms, 5×5×5 k-mesh, 10×10×10 k-mesh for the density of states): 2.7 min on 16 vCPUs (Intel Xeon)."]}}